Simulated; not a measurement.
{"fragment": "cyclo[C(C)CCHCHCH]", "formula": "C6H3", "face": "Rh(111)", "about": "Part of a network of reactions for the thermal atomic layer deposition of Rh on itself. The slab was cut from the crystal at rev-vdW-DF2's lattice (a = 3.811 Å), and is 6.6 Å thick, with its lowest 50% of atoms held. In rev-vdW-DF2's tests of this slab with Cl, CO and an adatom, a finer k-mesh than the energies' moved an energy of adsorption by up to 0.01 eV (0.6%), a wider cell (where the site was the same) by 0.04 eV (2.1%), and more held layers by 0.06 eV (3.0%), where the percentages are of those energies' mean size. The clean slab has no moment in rev-vdW-DF2, but r²SCAN+rVV10 has a magnetic state that is 3 meV an atom lower, which isn't used.", "method": "Plane-wave PAW DFT. rev-vdW-DF2 made the structures and vibrations, from starts that learned potentials proposed, and r²SCAN+rVV10, optB88-vdW and RPBE are single points on those structures. optB88-vdW is close kin to rev-vdW-DF2, so their agreement shows little, and RPBE has no dispersion, so it binds large fragments too weakly. A star marks what is adsorbed. Each fragment is alone in its cell on a clean face, where a film that grows is crowded and rough. Energies are electronic, with no zero-point energy unless they say so. The slab is Rh64, with its lowest 32 atoms held, in a cell of 1.01 nm² by 22.5 Å, with a dipole correction. Its k-mesh is 2×2 shifted for structures and 3×3 shifted for energies, which are extrapolated from a Gaussian smearing of 0.2 eV. Each energy had a search for lower electronic states. rev-vdW-DF2's also tested for a magnet, and the other methods have spin only where it found one. Free molecules and solids were relaxed in rev-vdW-DF2 too, in cells and meshes of their own, and each method has one cutoff for them and the slab. Atoms count as bonded within 1.22 times the sum of their covalent radii plus 0.1 Å, and hollows of different stacking aren't told apart. Wavenumbers are with the slab held still, so by the reduced mass the stretch of a bond to one of its atoms is too low, by up to about half where that atom is much the lighter.", "search": "The learned potential PET-MAD relaxed 112 starts, which were made by docking it at random sites. It then tried 96 changes to the lowest. Another learned potential relaxed 144 more starts. DFT relaxed 3 of the proposed structures.", "known_errors": ["Against 9 binding energies of H, O and small molecules on Ru, Rh and Ir, derived from measurements, the mean absolute error was 0.33 eV (29% of the mean size) in rev-vdW-DF2, 0.49 (43%) in r²SCAN+rVV10, 0.33 (29%) in optB88-vdW and 0.29 (25%) in RPBE. In rev-vdW-DF2, all of them were too strong. RPBE's error is mostly that of NH₃ and two alkanes, which it binds too weakly or not at all. In rev-vdW-DF2, 7 differences between them of over 0.2 eV (0.61 on average) were 25% off, and 100% had the right sign. So rev-vdW-DF2 missed our pass mark (0.2 eV and 25%, with differences under 50% off and 85% right in sign). Trends between faces are barely tested. No measured case had a halogen, a precursor or a large ligand, or was on Mo or a compound.", "A random 75 early fragments were searched again, about three times as hard and from another seed. In rev-vdW-DF2 that found a state over 0.1 eV lower (3% of a mean formation energy) in 6 of them, by at most 0.8 eV. The larger ones among them had had about 50 to 65 starts on PET-MAD, where later ones have 112."], "first_starts_that_became_something_else_on_PET-MAD": {"cyclo[C(C)CCHCCH]* + H*": 3, "cyclo[CCCCHCHCH]*": 2, "cyclo[CCCCCHCH]* + H*": 2}, "formation_energy_eV": {"reaction": "6 CH4(g) → cyclo[C(C)CCHCHCH]* + 10.5 H2(g)", "rev-vdW-DF2": 6.76, "r²SCAN+rVV10": 7.46, "optB88-vdW": 6.86, "RPBE": 8.72, "range": "1.96 eV, 26% of their mean size (0.70 eV without RPBE)", "signs": "agree"}, "in_rev-vdW-DF2": {"bonded": "C to 3 Rh (×2); C to 1 Rh (×2)", "bonds_to_the_slab_Å": {"C1–Rh(s)": [1.97, 1.98, 2.06], "C2–Rh(s)": [2.17], "C3–Rh(s)": [1.98, 2.34, 2.48], "C4–Rh(s)": [2.25]}, "own_bonds_Å": {"C1–C2": 1.44, "C2–C3": 1.48, "C3–C4": 1.45, "C4–H5": 1.09, "C4–C6": 1.46, "C6–H7": 1.09, "C2–C8": 1.45, "C6–C8": 1.38, "C8–H9": 1.09}, "bader_charge_e": -0.55, "bader_charges_e": {"C1": -0.33, "C2": -0.06, "C3": -0.19, "C4": -0.1, "H5": 0.07, "C6": -0.02, "H7": 0.06, "C8": -0.03, "H9": 0.06}, "work_function_eV": {"clean": 5.43, "with_it": 4.92}, "d_band_centre_of_the_bonded_atoms_when_clean_eV": -1.77, "largest_move_of_a_slab_atom_Å": 0.15, "wavenumbers_cm-1": "105 143 212 262 277 377 464 556 569 607 703 732 751 789 885 931 998 1045 1075 1128 1238 1268 1347 1432 3065 3114 3133", "poses_and_their_eV_above_it_on_the_structures_mesh": [["C to 3 Rh (×2); C to 1 Rh (×2)", 0.0], ["C to 3 Rh (×2); C to 1 Rh (×2)", 0.02], ["C to 3 Rh (×2); C to 1 Rh (×3)", 0.03]], "structure_Å": "C1 0.00 0.00 1.25; C2 1.16 -0.31 2.05; C3 2.44 0.32 1.65; C4 3.50 -0.44 2.29; H5 4.46 -0.01 2.57; C6 2.85 -1.47 3.09; H7 3.39 -2.18 3.72; C8 1.48 -1.40 2.96; H9 0.75 -2.05 3.43; Rh(s) -1.41 -0.84 0.15; Rh(s) 1.35 -0.89 -0.04; Rh(s) -0.07 1.57 0.07; Rh(s) 4.02 -0.85 0.14; Rh(s) 2.66 1.55 0.11"}, "run_times": ["a search for a fragment's poses with the learned potential PET-MAD (73 atoms): 641 s on 16 vCPUs (Intel Xeon).", "relaxations with a learned potential, and not DFT (73 atoms): 25 s on one shared H100.", "rev-vdW-DF2 relaxation of a slab, 4 runs (64 to 73 atoms): 27 to 143 s each on 16 vCPUs (AMD EPYC, Intel Xeon).", "rev-vdW-DF2 single point on a slab, with a search for lower electronic states, 3 runs (64 to 73 atoms): 21 to 367 s each on 16 vCPUs (AMD EPYC, Intel Xeon).", "r²SCAN+rVV10 single point on a slab, with a search for lower electronic states, 2 runs (64 to 73 atoms): 103 to 293 s each on 16 vCPUs (AMD EPYC, Intel Xeon).", "optB88-vdW single point on a slab, with a search for lower electronic states, 2 runs (64 to 73 atoms): 43 to 79 s each on 16 vCPUs (AMD EPYC, Intel Xeon).", "RPBE single point on a slab, with a search for lower electronic states, 2 runs (64 to 73 atoms): 26 to 67 s each on 16 vCPUs (AMD EPYC, Intel Xeon).", "rev-vdW-DF2 force constants of an adsorbate by finite differences in the DFT code, 2 runs (73 atoms): 469 to 1,625 s each on 16 vCPUs (Intel Xeon)."]}